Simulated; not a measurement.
{"formula": "Rb2TbErTe4", "space_group": "P2/m", "property": "electric field gradients and quadrupole couplings", "method": {"name": "r²SCAN+rVV10", "program": "our DFT code", "known_error": "In our tests on 74 crystals, 83 quadrupole couplings of various elements lay typically 10% from the measured ones, and within 25% four times in five, though small ones can be far off."}, "notes": ["The gradients are for atoms at rest. Vzz is the tensor's principal value of largest size. A coupling is the size of eQVzz/h, for the isotope's tabulated quadrupole moment Q (Stone, IAEA, INDC(NDS)-0833, 2021). A site's number counts its element's sites in the structure's order.", "Spin–orbit coupling is left out, which can move the gradients at and beside Te. In our tests it moved some heavy elements' by next to nothing, and Bi's in Bi₂Se₃ by over half.", "Any hyperfine field from the 4f moments of Tb and Er is left out.", "The remaining notes are on the crystal's structure and ground state.", "Tb and Er are calculated as trivalent, with their 4f electrons held in the core, so those moments and levels are left out. Their PAW files are pslibrary's, regenerated with an added f projector that was set by agreement with VASP.", "The ground state leaves out spin–orbit coupling, which may narrow its gap.", "The gap in r²SCAN+rVV10 is typically 20 to 30% too narrow, by our tests."], "caution": "Some of these results are doubtful; see the notes after them.", "values": {"sites": {"Rb1": {"Vzz_1e21_V_per_m2": -3.52, "asymmetry": 0.02, "Vzz_axis": "at 46° to its shortest bond (to Te)", "isotope": "87Rb", "quadrupole_coupling_size_MHz": 11.4, "highest_NQR_line_MHz": 5.69}, "Rb2": {"Vzz_1e21_V_per_m2": -3.64, "asymmetry": 0.03, "Vzz_axis": "at 45° to its shortest bond (to Te)", "isotope": "87Rb", "quadrupole_coupling_size_MHz": 11.7, "highest_NQR_line_MHz": 5.88}, "Tb": {"Vzz_1e21_V_per_m2": null}, "Er": {"Vzz_1e21_V_per_m2": null}, "Te1": {"Vzz_1e21_V_per_m2": 1.18, "asymmetry": 0.07}, "Te2": {"Vzz_1e21_V_per_m2": -1.26, "asymmetry": 0.85}}}, "structure": {"cell": {"a": 7.74, "b": 4.468, "c": 8.819, "beta": 107.01}, "sites": [["Rb", "1a", 0, 0, 0], ["Rb", "1e", 0.5, 0.5, 0], ["Tb", "1f", 0, 0.5, 0.5], ["Er", "1g", 0.5, 0, 0.5], ["Te", "2m", 0.2367, 0, 0.7018], ["Te", "2n", 0.2692, 0.5, 0.2995]], "relaxed_in": "r²SCAN+rVV10", "starting_structure": "a calculated one from the Alexandria database"}, "ground_state": {"method": "r²SCAN+rVV10", "program": "our DFT code", "energy_above_hull_meV_per_atom": 0, "magnetic_order_without_4f_moments": "none"}, "notes_on_the_results": {"notes": ["In 10²¹ V/m², Vzz comes out as +0.53 (asymmetry 0.81) at Tb and +0.39 (asymmetry 0.20) at Er. That isn't given as a value, since the 4f electrons are frozen as a round shell, which leaves out their own gradient.", "Where the asymmetry is near 1, Vzz's sign and axis say little."]}, "run_times": {"this_property": ["Our DFT code, r²SCAN+rVV10 single point with electric field gradients (8 atoms, 140 k-points): 46 s on 4 vCPUs (Intel Xeon)."]}}